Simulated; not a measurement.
{"series": "Reduction of Mo(V) with 2 × L, at a net charge of −1, to Mo(IV), with a proton for each electron", "what_changes": "the ligand L", "about": "These values are gathered from the members' own records, and the series may have further members that aren't given here. A pair of members is compared in the methods that have both. The methods disagree on it if two put it in opposite orders, each by more than any stated margin, and it's otherwise too close to tell if one is within that margin. Signs are counted likewise. A percentage is null where the mean size is within the margin. Agreement between methods doesn't show that they're right.", "quantities": [{"quantity": "standard potential against the hydrogen electrode, in V, with 12 outer waters", "methods_and_checks": ["Single points in def2-TZVPD and SMD water, with any CCSD(T) in a local approximation (DLPNO) and near its basis limit, on B3LYP-D4's structures and vibrations of the lowest forms that a learned potential proposed, at 25 °C. Any CCSD(T) has ωB97M-V's outer waters. All methods share their arrangements, which scatter by about 6 kJ/mol a solute, so small differences between members may be chance. Against 76 potentials that were measured, or follow from measured constants, ωB97M-V's values with 12 outer waters were 0.20 V off on average (34% of their mean size), with a mean error of +0.12. The other methods' average misses were: PBE0-D3(BJ) 0.19, r²SCAN-D4 0.31, CCSD(T) 0.08 (on 12). Between like-charged cases that differ only in the ion or the ligand, the 104 changes were off by 35% of their measured mean size, and 96% of the 83 of 0.2 V or more had the right sign. Within one oxidation state, the 46 changes were off by 14% of their measured mean size, and 100% of the 35 of 0.2 V or more had the right sign. The check of ωB97M-V, whose marks were 0.3 V, 50% and 85%, was passed."], "members": [{"member": "chloride", "note": "[MoOCl₂(OH)₂(H₂O)]⁻ + H⁺ + e⁻ ⇌ [MoCl₂(OH)₃(H₂O)]⁻.", "ωB97M-V": 0.08, "PBE0-D3(BJ)": 0.02, "r²SCAN-D4": -0.22}, {"member": "fluoride", "note": "[MoOF₂(OH)₂]⁻ + H₂O + H⁺ + e⁻ ⇌ [MoF₂(OH)₃(H₂O)]⁻.", "ωB97M-V": -0.12, "PBE0-D3(BJ)": -0.32, "r²SCAN-D4": -0.48}], "agreement": {"margin": 0.05, "all methods": {"on_each_member's_sign": {"agree": 1, "disagree": 1}, "on_each_pair's_order": {"agree": 1, "disagree": 0}}, "PBE0-D3(BJ) against ωB97M-V": {"on_each_member's_sign": {"agree": 1, "disagree": 0, "too_close_to_tell": 1}, "on_each_pair's_order": {"agree": 1, "disagree": 0}, "mean_difference": -0.13, "mean_absolute_difference_as_percent_of_the_mean_size": 130.0, "mean_absolute_difference_in_changes_between_members_as_percent_of_their_mean_size": 70.0}, "r²SCAN-D4 against ωB97M-V": {"on_each_member's_sign": {"agree": 1, "disagree": 1}, "on_each_pair's_order": {"agree": 1, "disagree": 0}, "mean_difference": -0.33, "mean_absolute_difference_as_percent_of_the_mean_size": 330.0, "mean_absolute_difference_in_changes_between_members_as_percent_of_their_mean_size": 30.0}}}, {"quantity": "standard potential against the hydrogen electrode, in V, with no outer waters", "methods_and_checks": ["Single points in def2-TZVPD and SMD water, with any CCSD(T) in a local approximation (DLPNO) and near its basis limit, on B3LYP-D4's structures and vibrations of the lowest forms that a learned potential proposed, at 25 °C. Each species' form was chosen by ωB97M-V, allowing for outer waters, and so needn't be its lowest without them, or in another method. Against 76 potentials that were measured, or follow from measured constants, ωB97M-V's values with no outer waters were 0.47 V off on average (83% of their mean size), with a mean error of +0.43. The other methods' average misses were: PBE0-D3(BJ) 0.36, r²SCAN-D4 0.27, LC-ωPBE-D3(BJ) 0.44, CCSD(T) 0.29 (on 12). Between like-charged cases that differ only in the ion or the ligand, the 104 changes were off by 29% of their measured mean size, and 99% of the 83 of 0.2 V or more had the right sign. Within one oxidation state, the 46 changes were off by 18% of their measured mean size, and 100% of the 35 of 0.2 V or more had the right sign. The check of ωB97M-V, whose marks were 0.3 V, 50% and 85%, was missed."], "members": [{"member": "chloride", "note": "[MoOCl₂(OH)₂(H₂O)]⁻ + H⁺ + e⁻ ⇌ [MoCl₂(OH)₃(H₂O)]⁻.", "ωB97M-V": -0.04, "PBE0-D3(BJ)": -0.14, "r²SCAN-D4": -0.39, "LC-ωPBE-D3(BJ)": 0.01}, {"member": "fluoride", "note": "[MoOF₂(OH)₂]⁻ + H₂O + H⁺ + e⁻ ⇌ [MoF₂(OH)₃(H₂O)]⁻.", "ωB97M-V": -0.47, "PBE0-D3(BJ)": -0.63, "r²SCAN-D4": -0.84, "LC-ωPBE-D3(BJ)": -0.46}], "agreement": {"margin": 0.05, "all methods": {"on_each_member's_sign": {"agree": 1, "disagree": 0, "too_close_to_tell": 1}, "on_each_pair's_order": {"agree": 1, "disagree": 0}}, "PBE0-D3(BJ) against ωB97M-V": {"on_each_member's_sign": {"agree": 1, "disagree": 0, "too_close_to_tell": 1}, "on_each_pair's_order": {"agree": 1, "disagree": 0}, "mean_difference": -0.13, "mean_absolute_difference_as_percent_of_the_mean_size": 51.0, "mean_absolute_difference_in_changes_between_members_as_percent_of_their_mean_size": 14.0}, "r²SCAN-D4 against ωB97M-V": {"on_each_member's_sign": {"agree": 1, "disagree": 0, "too_close_to_tell": 1}, "on_each_pair's_order": {"agree": 1, "disagree": 0}, "mean_difference": -0.36, "mean_absolute_difference_as_percent_of_the_mean_size": 141.2, "mean_absolute_difference_in_changes_between_members_as_percent_of_their_mean_size": 4.7}, "LC-ωPBE-D3(BJ) against ωB97M-V": {"on_each_member's_sign": {"agree": 1, "disagree": 0, "too_close_to_tell": 1}, "on_each_pair's_order": {"agree": 1, "disagree": 0}, "mean_difference": 0.03, "mean_absolute_difference_as_percent_of_the_mean_size": 11.8, "mean_absolute_difference_in_changes_between_members_as_percent_of_their_mean_size": 9.3}}}]}